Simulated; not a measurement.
{"material": "amorphous B₁O₁.₀₉N₀.₂₇ on 4H-SiC", "family": "amorphous insulators on GaN and silicon carbide", "design": {"channel": "4H-SiC", "host": "B", "guest": null, "share": 0.1, "nitrogen": 0.2}, "what": "one periodic stack of amorphous B₁O₁.₀₉N₀.₂₇ and 4H-SiC(0001), with two interfaces", "formula": "B55C120H24N17O69Si120", "method": "Quenched from the melt with the learned potential PET-MAD, and partly relaxed in r²SCAN with the channel's inner planes held. The barriers use this stack's line-up, HSE06 edges for the channel, and dielectric-dependent PBE0 edges for the vibrating glass. The channel is two mirrored halves, whose backs are capped with hydrogen and face each other across a gap.", "check_against_measurements": {"summary": "Barriers for holes were compared with 18 photoemission values from three groups, mostly of simple oxides on GaN. A change of insulator within one group's values was 0.63 eV off, against 1.03 eV for predicting no change, but among the metal oxides alone it was hardly better than predicting no change. Barriers for electrons failed the same check (1.6 eV off, no better than no change), and oxynitrides, the interface's own dipole and the other properties are unchecked.", "properties": {"barrier for holes": {"bar": "missed, with an error in a change of 0.63 eV, where 0.5 was allowed and predicting no change gives 1.03", "least_change_taken_as_resolved": "0.65 eV"}}, "failed": {"barrier for electrons": "an error in a change of 1.63 eV, against a bar of 0.50 and 1.60 for predicting no change"}}, "known_limit": "Against 12 measured cases on GaN and SiC, ten of this method's conduction edges were within about 0.8 eV, as often high as low. MgO's was about 3 eV too low, and that of an oxide of Al and Ti 1.5 eV too high. So a change in the barrier for electrons between insulators was no better than predicting none.", "caveats": ["By our own rule, a cell is partly crystallised if its cations' strongest Bragg peak is over half a perfect crystal's. Glassy ones have 0.15 to 0.4 of it, and some lie between.", "The hybrid's gaps of these glasses can miss those of real films by about 2 eV either way. Silica's is 9.9 eV against a measured 8.9 (Afanas'ev and Stesmans, 2000), and MgO's barriers on GaN are 2.3 eV for holes and 0.1 for electrons, against a measured 1.2 and 2.8 (Supardan and colleagues, 2019)."], "quench_ps": 13.8, "partly_crystallised": false, "strongest_bragg_peak_of_the_cations": 0.158, "barriers_ev": {"electrons": 2.957, "holes": 2.272}, "r2scan_gap_at_one_k_point_ev": 1.017, "largest_force_left_ev_angstrom": 0.171, "structure_from_learned_potential": {"lattice_angstrom": [[9.228, 5.328, 0.0], [-9.228, 5.328, 0.0], [0.0, 0.0, 46.823]], "sites_fractional": [["Si", 0.9956, 0.4943, 0.5843], ["Si", 0.164, 0.831, 0.5843], ["Si", 0.9973, 0.0009, 0.5884], ["Si", 0.1672, 0.3331, 0.5846], ["Si", 0.3285, 0.6715, 0.5852], ["Si", 0.3348, 0.1644, 0.584], ["Si", 0.4986, 0.5041, 0.587], ["Si", 0.6627, 0.8468, 0.587], ["Si", 0.4976, 0.0043, 0.583], ["Si", 0.6677, 0.3403, 0.5831], ["Si", 0.832, 0.6661, 0.5855], ["Si", 0.8359, 0.1726, 0.584], ["C", 0.1609, 0.6632, 0.5714], ["C", 0.3296, 0.9978, 0.5703], ["C", 0.1678, 0.1664, 0.5725], ["C", 0.3337, 0.505, 0.573], ["C", 0.4957, 0.8355, 0.5713], ["C", 0.4988, 0.3379, 0.5719], ["C", 0.6655, 0.6738, 0.5744], ["C", 0.8319, 0.0038, 0.5724], ["C", 0.6671, 0.1715, 0.5711], ["C", 0.8345, 0.5027, 0.5704], ["C", 0.998, 0.8339, 0.5731], ["C", 0.0024, 0.3342, 0.5706], ["Si", 0.1654, 0.6656, 0.5312], ["Si", 0.3323, 0.9993, 0.5308], ["Si", 0.1663, 0.166, 0.532], ["Si", 0.3338, 0.5011, 0.532], ["Si", 0.4994, 0.8334, 0.5313], ["Si", 0.4996, 0.3346, 0.5314], ["Si", 0.6664, 0.6685, 0.5326], ["Si", 0.8331, 0.0003, 0.5321], ["Si", 0.6669, 0.1675, 0.5311], ["Si", 0.834, 0.5007, 0.5308], ["Si", 0.9995, 0.8336, 0.5322], ["Si", 0.0005, 0.3333, 0.5309], ["C", 0.1667, 0.5, 0.5182], ["C", 0.3333, 0.8333, 0.5182], ["C", 0.1667, 1.0, 0.5182], ["C", 0.3333, 0.3333, 0.5182], ["C", 0.5, 0.6667, 0.5182], ["C", 0.5, 0.1667, 0.5182], ["C", 0.6667, 0.5, 0.5182], ["C", 0.8333, 0.8333, 0.5182], ["C", 0.6667, 1.0, 0.5182], ["C", 0.8333, 0.3333, 0.5182], ["C", 0.0, 0.6667, 0.5182], ["C", 0.0, 0.1667, 0.5182], ["Si", 0.1667, 0.5, 0.4777], ["Si", 0.3333, 0.8333, 0.4777], ["Si", 0.1667, 1.0, 0.4777], ["Si", 0.3333, 0.3333, 0.4777], ["Si", 0.5, 0.6667, 0.4777], ["Si", 0.5, 0.1667, 0.4777], ["Si", 0.6667, 0.5, 0.4777], ["Si", 0.8333, 0.8333, 0.4777], ["Si", 0.6667, 1.0, 0.4777], ["Si", 0.8333, 0.3333, 0.4777], ["Si", 0.0, 0.6667, 0.4777], ["Si", 0.0, 0.1667, 0.4777], ["C", 0.1667, 0.6667, 0.4643], ["C", 0.3333, 0.0, 0.4643], ["C", 0.1667, 0.1667, 0.4643], ["C", 0.3333, 0.5, 0.4643], ["C", 0.5, 0.8333, 0.4643], ["C", 0.5, 0.3333, 0.4643], ["C", 0.6667, 0.6667, 0.4643], ["C", 0.8333, 0.0, 0.4643], ["C", 0.6667, 0.1667, 0.4643], ["C", 0.8333, 0.5, 0.4643], ["C", 0.0, 0.8333, 0.4643], ["C", 0.0, 0.3333, 0.4643], ["Si", 0.1667, 0.6667, 0.4239], ["Si", 0.3333, 0.0, 0.4239], ["Si", 0.1667, 0.1667, 0.4239], ["Si", 0.3333, 0.5, 0.4239], ["Si", 0.5, 0.8333, 0.4239], ["Si", 0.5, 0.3333, 0.4239], ["Si", 0.6667, 0.6667, 0.4239], ["Si", 0.8333, 0.0, 0.4239], ["Si", 0.6667, 0.1667, 0.4239], ["Si", 0.8333, 0.5, 0.4239], ["Si", 0.0, 0.8333, 0.4239], ["Si", 0.0, 0.3333, 0.4239], ["C", 1.0, 0.5, 0.4106], ["C", 0.1667, 0.8333, 0.4106], ["C", 0.0, 0.0, 0.4106], ["C", 0.1667, 0.3333, 0.4106], ["C", 0.3333, 0.6667, 0.4106], ["C", 0.3333, 0.1667, 0.4106], ["C", 0.5, 0.5, 0.4106], ["C", 0.6667, 0.8333, 0.4106], ["C", 0.5, 1.0, 0.4106], ["C", 0.6667, 0.3333, 0.4106], ["C", 0.8333, 0.6667, 0.4106], ["C", 0.8333, 0.1667, 0.4106], ["Si", 1.0, 0.5, 0.3702], ["Si", 0.1667, 0.8333, 0.3702], ["Si", 0.0, 0.0, 0.3702], ["Si", 0.1667, 0.3333, 0.3702], ["Si", 0.3333, 0.6667, 0.3702], ["Si", 0.3333, 0.1667, 0.3702], ["Si", 0.5, 0.5, 0.3702], ["Si", 0.6667, 0.8333, 0.3702], ["Si", 0.5, 1.0, 0.3702], ["Si", 0.6667, 0.3333, 0.3702], ["Si", 0.8333, 0.6667, 0.3702], ["Si", 0.8333, 0.1667, 0.3702], ["C", 0.1667, 0.6667, 0.3567], ["C", 0.3333, 0.0, 0.3567], ["C", 0.1667, 0.1667, 0.3567], ["C", 0.3333, 0.5, 0.3567], ["C", 0.5, 0.8333, 0.3567], ["C", 0.5, 0.3333, 0.3567], ["C", 0.6667, 0.6667, 0.3567], ["C", 0.8333, 0.0, 0.3567], ["C", 0.6667, 0.1667, 0.3567], ["C", 0.8333, 0.5, 0.3567], ["C", 0.0, 0.8333, 0.3567], ["C", 0.0, 0.3333, 0.3567], ["H", 0.1667, 0.6667, 0.3339], ["H", 0.3333, 0.0, 0.3339], ["H", 0.1667, 0.1667, 0.3339], ["H", 0.3333, 0.5, 0.3339], ["H", 0.5, 0.8333, 0.3339], ["H", 0.5, 0.3333, 0.3339], ["H", 0.6667, 0.6667, 0.3339], ["H", 0.8333, 0.0, 0.3339], ["H", 0.6667, 0.1667, 0.3339], ["H", 0.8333, 0.5, 0.3339], ["H", 0.0, 0.8333, 0.3339], ["H", 0.0, 0.3333, 0.3339], ["Si", 0.9974, 0.4922, 0.9999], ["Si", 0.1589, 0.8404, 0.9983], ["Si", 0.9986, 0.9983, 0.0023], ["Si", 0.1585, 0.3324, 0.0001], ["Si", 0.3329, 0.6697, 0.0069], ["Si", 0.3311, 0.1722, 0.999], ["Si", 0.5025, 0.5094, 0.9992], ["Si", 0.6721, 0.8313, 0.0004], ["Si", 0.4952, 0.0057, 0.9991], ["Si", 0.6681, 0.3379, 0.0004], ["Si", 0.8295, 0.66, 0.0006], ["Si", 0.8204, 0.151, 0.9984], ["C", 0.1639, 0.6695, 0.0111], ["C", 0.328, 0.0013, 0.0127], ["C", 0.165, 0.1699, 0.0136], ["C", 0.3304, 0.5003, 0.0131], ["C", 0.5011, 0.8371, 0.0123], ["C", 0.5, 0.3391, 0.0123], ["C", 0.6669, 0.6654, 0.0146], ["C", 0.8319, 0.9971, 0.0145], ["C", 0.6628, 0.1673, 0.0128], ["C", 0.8362, 0.4989, 0.0142], ["C", 0.9943, 0.8288, 0.0143], ["C", 0.9907, 0.3249, 0.0133], ["Si", 0.1655, 0.6676, 0.0539], ["Si", 0.3322, 0.0006, 0.0533], ["Si", 0.1664, 0.1675, 0.0538], ["Si", 0.3331, 0.4993, 0.0543], ["Si", 0.5008, 0.8349, 0.0541], ["Si", 0.5002, 0.3346, 0.0532], ["Si", 0.6674, 0.6665, 0.0542], ["Si", 0.8333, 0.9997, 0.0542], ["Si", 0.6663, 0.1672, 0.0534], ["Si", 0.8339, 0.4994, 0.0541], ["Si", 0.9989, 0.8323, 0.0541], ["Si", 0.997, 0.3304, 0.0536], ["C", 0.1667, 0.5, 0.0671], ["C", 0.3333, 0.8333, 0.0671], ["C", 0.1667, 1.0, 0.0671], ["C", 0.3333, 0.3333, 0.0671], ["C", 0.5, 0.6667, 0.0671], ["C", 0.5, 0.1667, 0.0671], ["C", 0.6667, 0.5, 0.0671], ["C", 0.8333, 0.8333, 0.0671], ["C", 0.6667, 1.0, 0.0671], ["C", 0.8333, 0.3333, 0.0671], ["C", 0.0, 0.6667, 0.0671], ["C", 0.0, 0.1667, 0.0671], ["Si", 0.1667, 0.5, 0.1075], ["Si", 0.3333, 0.8333, 0.1075], ["Si", 0.1667, 1.0, 0.1075], ["Si", 0.3333, 0.3333, 0.1075], ["Si", 0.5, 0.6667, 0.1075], ["Si", 0.5, 0.1667, 0.1075], ["Si", 0.6667, 0.5, 0.1075], ["Si", 0.8333, 0.8333, 0.1075], ["Si", 0.6667, 1.0, 0.1075], ["Si", 0.8333, 0.3333, 0.1075], ["Si", 0.0, 0.6667, 0.1075], ["Si", 0.0, 0.1667, 0.1075], ["C", 0.1667, 0.6667, 0.121], ["C", 0.3333, 0.0, 0.121], ["C", 0.1667, 0.1667, 0.121], ["C", 0.3333, 0.5, 0.121], ["C", 0.5, 0.8333, 0.121], ["C", 0.5, 0.3333, 0.121], ["C", 0.6667, 0.6667, 0.121], ["C", 0.8333, 0.0, 0.121], ["C", 0.6667, 0.1667, 0.121], ["C", 0.8333, 0.5, 0.121], ["C", 0.0, 0.8333, 0.121], ["C", 0.0, 0.3333, 0.121], ["Si", 0.1667, 0.6667, 0.1613], ["Si", 0.3333, 0.0, 0.1613], ["Si", 0.1667, 0.1667, 0.1613], ["Si", 0.3333, 0.5, 0.1613], ["Si", 0.5, 0.8333, 0.1613], ["Si", 0.5, 0.3333, 0.1613], ["Si", 0.6667, 0.6667, 0.1613], ["Si", 0.8333, 0.0, 0.1613], ["Si", 0.6667, 0.1667, 0.1613], ["Si", 0.8333, 0.5, 0.1613], ["Si", 0.0, 0.8333, 0.1613], ["Si", 0.0, 0.3333, 0.1613], ["C", 1.0, 0.5, 0.1747], ["C", 0.1667, 0.8333, 0.1747], ["C", 0.0, 0.0, 0.1747], ["C", 0.1667, 0.3333, 0.1747], ["C", 0.3333, 0.6667, 0.1747], ["C", 0.3333, 0.1667, 0.1747], ["C", 0.5, 0.5, 0.1747], ["C", 0.6667, 0.8333, 0.1747], ["C", 0.5, 1.0, 0.1747], ["C", 0.6667, 0.3333, 0.1747], ["C", 0.8333, 0.6667, 0.1747], ["C", 0.8333, 0.1667, 0.1747], ["Si", 1.0, 0.5, 0.2151], ["Si", 0.1667, 0.8333, 0.2151], ["Si", 0.0, 0.0, 0.2151], ["Si", 0.1667, 0.3333, 0.2151], ["Si", 0.3333, 0.6667, 0.2151], ["Si", 0.3333, 0.1667, 0.2151], ["Si", 0.5, 0.5, 0.2151], ["Si", 0.6667, 0.8333, 0.2151], ["Si", 0.5, 1.0, 0.2151], ["Si", 0.6667, 0.3333, 0.2151], ["Si", 0.8333, 0.6667, 0.2151], ["Si", 0.8333, 0.1667, 0.2151], ["C", 0.1667, 0.6667, 0.2286], ["C", 0.3333, 0.0, 0.2286], ["C", 0.1667, 0.1667, 0.2286], ["C", 0.3333, 0.5, 0.2286], ["C", 0.5, 0.8333, 0.2286], ["C", 0.5, 0.3333, 0.2286], ["C", 0.6667, 0.6667, 0.2286], ["C", 0.8333, 0.0, 0.2286], ["C", 0.6667, 0.1667, 0.2286], ["C", 0.8333, 0.5, 0.2286], ["C", 0.0, 0.8333, 0.2286], ["C", 0.0, 0.3333, 0.2286], ["H", 0.1667, 0.6667, 0.2514], ["H", 0.3333, 0.0, 0.2514], ["H", 0.1667, 0.1667, 0.2514], ["H", 0.3333, 0.5, 0.2514], ["H", 0.5, 0.8333, 0.2514], ["H", 0.5, 0.3333, 0.2514], ["H", 0.6667, 0.6667, 0.2514], ["H", 0.8333, 0.0, 0.2514], ["H", 0.6667, 0.1667, 0.2514], ["H", 0.8333, 0.5, 0.2514], ["H", 0.0, 0.8333, 0.2514], ["H", 0.0, 0.3333, 0.2514], ["O", 0.2789, 0.7965, 0.662], ["B", 0.5019, 0.1902, 0.687], ["B", 0.1894, 0.4239, 0.9011], ["B", 0.7078, 0.2574, 0.7215], ["N", 0.1151, 0.456, 0.6969], ["O", 0.0462, 0.3284, 0.8791], ["O", 0.5396, 0.131, 0.9196], ["O", 0.4791, 0.132, 0.8303], ["B", 0.2853, 0.6678, 0.8853], ["B", 0.1996, 0.302, 0.645], ["O", 0.8198, 0.63, 0.6201], ["O", 0.7396, 0.4915, 0.9225], ["N", 0.0331, 0.9247, 0.9212], ["O", 0.8116, 0.0013, 0.78], ["B", 0.0581, 0.919, 0.9513], ["B", 0.443, 0.1047, 0.6327], ["N", 0.152, 0.6628, 0.8758], ["O", 0.6669, 0.8566, 0.6952], ["N", 0.3283, 0.1837, 0.9639], ["B", 0.0016, 0.7175, 0.813], ["N", 0.6129, 0.6485, 0.806], ["O", 0.6862, 0.3662, 0.9657], ["O", 0.6423, 0.1312, 0.7366], ["O", 0.6982, 0.6113, 0.7143], ["B", 0.1977, 0.2081, 0.7413], ["O", 0.2595, 0.9269, 0.7891], ["B", 0.7508, 0.4973, 0.9514], ["N", 0.8949, 0.449, 0.8895], ["O", 0.5121, 0.5517, 0.9651], ["B", 0.5088, 0.0311, 0.8186], ["O", 0.791, 0.7546, 0.6727], ["N", 0.8718, 0.7056, 0.8225], ["B", 0.7985, 0.7229, 0.7305], ["O", 0.8204, 0.1818, 0.879], ["B", 0.2638, 0.3351, 0.7892], ["O", 0.4598, 0.1416, 0.6605], ["B", 0.9131, 0.3317, 0.8814], ["N", 0.6735, 0.8221, 0.9645], ["O", 0.2214, 0.315, 0.7211], ["O", 0.8158, 0.6287, 0.9656], ["O", 0.1522, 0.3567, 0.9656], ["B", 0.0789, 0.5559, 0.6972], ["O", 0.8457, 0.3159, 0.6609], ["O", 0.3206, 0.2972, 0.8637], ["O", 0.4873, 0.0214, 0.9649], ["O", 0.8443, 0.2958, 0.7803], ["B", 0.6815, 0.6308, 0.6855], ["B", 0.9039, 0.386, 0.7577], ["O", 0.6635, 0.3228, 0.8032], ["O", 0.4052, 0.9849, 0.7497], ["O", 0.8358, 0.3696, 0.732], ["B", 0.5705, 0.6876, 0.9511], ["O", 0.8768, 0.0081, 0.6689], ["O", 0.8426, 0.9921, 0.9269], ["O", 0.1687, 0.3379, 0.6191], ["O", 0.7567, 0.7844, 0.751], ["B", 0.7569, 0.4975, 0.6324], ["B", 0.2661, 0.8639, 0.8146], ["B", 0.0886, 0.6352, 0.7684], ["O", 0.3165, 0.692, 0.6205], ["O", 0.1061, 0.1858, 0.66], ["O", 0.6394, 0.8827, 0.6209], ["N", 0.1787, 0.9106, 0.6987], ["B", 0.7453, 0.6769, 0.8145], ["B", 0.756, 0.3599, 0.6721], ["O", 0.0442, 0.4978, 0.7587], ["B", 0.5414, 0.0329, 0.9377], ["B", 0.6767, 0.9895, 0.7853], ["B", 0.5065, 0.8069, 0.9155], ["B", 0.3512, 0.2052, 0.9373], ["B", 0.2566, 0.7665, 0.6329], ["O", 0.1196, 0.4602, 0.9234], ["O", 0.3627, 0.1535, 0.6183], ["O", 0.1775, 0.8169, 0.6193], ["B", 0.5811, 0.9581, 0.6345], ["O", 0.0139, 0.4821, 0.9651], ["O", 0.6295, 0.3181, 0.886], ["N", 0.6395, 0.0807, 0.8017], ["N", 0.137, 0.7798, 0.8296], ["O", 0.3733, 0.4738, 0.7804], ["O", 0.681, 0.3655, 0.6181], ["B", 0.4937, 0.5619, 0.7936], ["O", 0.2325, 0.3243, 0.9087], ["O", 0.5031, 0.5076, 0.6223], ["O", 0.2386, 0.3047, 0.8174], ["N", 0.0642, 0.6724, 0.6945], ["O", 0.5528, 0.5437, 0.6731], ["N", 0.5962, 0.9419, 0.9291], ["B", 0.3137, 0.2878, 0.8925], ["B", 0.541, 0.269, 0.8197], ["B", 0.8907, 0.3288, 0.6327], ["O", 0.4753, 0.3485, 0.8234], ["O", 0.0076, 0.9894, 0.968], ["O", 0.975, 0.4631, 0.6198], ["B", 0.0216, 0.5956, 0.8935], ["O", 0.9456, 0.779, 0.7271], ["O", 0.1812, 0.082, 0.732], ["B", 0.5121, 0.0051, 0.7316], ["O", 0.1326, 0.8542, 0.9636], ["B", 0.9877, 0.0589, 0.6486], ["N", 0.3871, 0.2274, 0.9086], ["O", 0.8432, 0.2002, 0.6189], ["B", 0.0522, 0.8289, 0.9023], ["O", 0.0038, 0.6595, 0.7863], ["O", 0.2902, 0.5432, 0.8856], ["O", 0.2156, 0.7405, 0.756], ["O", 0.5879, 0.865, 0.7691], ["O", 0.9836, 0.073, 0.8862], ["O", 0.3233, 0.3966, 0.6592], ["N", 0.5006, 0.0179, 0.6199], ["B", 0.7171, 0.2347, 0.7949], ["B", 0.3442, 0.3148, 0.8358], ["B", 0.0947, 0.4296, 0.9513], ["N", 0.6535, 0.2776, 0.6949], ["B", 0.1942, 0.8049, 0.682], ["O", 0.5133, 0.6856, 0.9248], ["B", 0.4613, 0.4861, 0.6504], ["O", 0.1071, 0.8678, 0.8752], ["O", 0.4027, 0.8902, 0.8229], ["O", 0.4909, 0.9169, 0.7093], ["B", 0.7239, 0.8741, 0.7644], ["B", 0.7523, 0.4198, 0.8996], ["O", 0.7853, 0.102, 0.9652], ["N", 0.9858, 0.9967, 0.6229], ["B", 0.0452, 0.7854, 0.7092], ["O", 0.4015, 0.7922, 0.8958], ["B", 0.7808, 0.8757, 0.6772], ["B", 0.1374, 0.7744, 0.8605], ["B", 0.5851, 0.9172, 0.6889], ["B", 0.2925, 0.8822, 0.7646], ["B", 0.9474, 0.1734, 0.8811], ["B", 0.1689, 0.3819, 0.7078], ["O", 0.3964, 0.1575, 0.7073], ["O", 0.1874, 0.2332, 0.7693], ["O", 0.7615, 0.4828, 0.6615], ["O", 0.5876, 0.975, 0.6632], ["B", 0.9488, 0.9942, 0.9124], ["B", 0.7281, 0.9648, 0.9465], ["B", 0.255, 0.0538, 0.7109], ["B", 0.5183, 0.2221, 0.9035], ["O", 0.0013, 0.6881, 0.9108]]}, "structure_after_r2scan": {"lattice_angstrom": [[9.228, 5.328, 0.0], [-9.228, 5.328, 0.0], [0.0, 0.0, 46.823]], "sites_fractional": [["Si", 0.9983, 0.4947, 0.5838], ["Si", 0.1658, 0.8297, 0.5847], ["Si", 0.9988, 0.9983, 0.5881], ["Si", 0.1689, 0.3325, 0.5846], ["Si", 0.3301, 0.6704, 0.5848], ["Si", 0.3367, 0.1629, 0.5845], ["Si", 0.4987, 0.5015, 0.587], ["Si", 0.6643, 0.8456, 0.5871], ["Si", 0.4993, 0.0032, 0.5837], ["Si", 0.6698, 0.3393, 0.5832], ["Si", 0.8331, 0.6645, 0.5859], ["Si", 0.8377, 0.1722, 0.5842], ["C", 0.1628, 0.663, 0.5711], ["C", 0.331, 0.9969, 0.5706], ["C", 0.1694, 0.1659, 0.5728], ["C", 0.3348, 0.5036, 0.573], ["C", 0.4975, 0.8348, 0.5713], ["C", 0.5002, 0.3367, 0.5721], ["C", 0.6661, 0.6722, 0.575], ["C", 0.8336, 0.003, 0.5725], ["C", 0.6684, 0.1705, 0.5714], ["C", 0.8358, 0.502, 0.5704], ["C", 0.9993, 0.8318, 0.5731], ["C", 0.0043, 0.3334, 0.5705], ["Si", 0.1655, 0.6656, 0.5312], ["Si", 0.3324, 0.999, 0.531], ["Si", 0.1669, 0.166, 0.5321], ["Si", 0.334, 0.5008, 0.5319], ["Si", 0.4996, 0.8335, 0.5314], ["Si", 0.4997, 0.3343, 0.5316], ["Si", 0.6665, 0.6682, 0.5327], ["Si", 0.8333, 0.0004, 0.5321], ["Si", 0.6671, 0.1673, 0.5312], ["Si", 0.8343, 0.5007, 0.5309], ["Si", 0.9998, 0.8329, 0.5323], ["Si", 0.0009, 0.3331, 0.5309], ["C", 0.1667, 0.5, 0.5182], ["C", 0.3333, 0.8333, 0.5182], ["C", 0.1667, 1.0, 0.5182], ["C", 0.3333, 0.3333, 0.5182], ["C", 0.5, 0.6667, 0.5182], ["C", 0.5, 0.1667, 0.5182], ["C", 0.6667, 0.5, 0.5182], ["C", 0.8333, 0.8333, 0.5182], ["C", 0.6667, 1.0, 0.5182], ["C", 0.8333, 0.3333, 0.5182], ["C", 0.0, 0.6667, 0.5182], ["C", 0.0, 0.1667, 0.5182], ["Si", 0.1667, 0.5, 0.4777], ["Si", 0.3333, 0.8333, 0.4777], ["Si", 0.1667, 1.0, 0.4777], ["Si", 0.3333, 0.3333, 0.4777], ["Si", 0.5, 0.6667, 0.4777], ["Si", 0.5, 0.1667, 0.4777], ["Si", 0.6667, 0.5, 0.4777], ["Si", 0.8333, 0.8333, 0.4777], ["Si", 0.6667, 1.0, 0.4777], ["Si", 0.8333, 0.3333, 0.4777], ["Si", 0.0, 0.6667, 0.4777], ["Si", 0.0, 0.1667, 0.4777], ["C", 0.1667, 0.6667, 0.4643], ["C", 0.3333, 0.0, 0.4643], ["C", 0.1667, 0.1667, 0.4643], ["C", 0.3333, 0.5, 0.4643], ["C", 0.5, 0.8333, 0.4643], ["C", 0.5, 0.3333, 0.4643], ["C", 0.6667, 0.6667, 0.4643], ["C", 0.8333, 0.0, 0.4643], ["C", 0.6667, 0.1667, 0.4643], ["C", 0.8333, 0.5, 0.4643], ["C", 0.0, 0.8333, 0.4643], ["C", 0.0, 0.3333, 0.4643], ["Si", 0.1667, 0.6667, 0.4239], ["Si", 0.3333, 0.0, 0.4239], ["Si", 0.1667, 0.1667, 0.4239], ["Si", 0.3333, 0.5, 0.4239], ["Si", 0.5, 0.8333, 0.4239], ["Si", 0.5, 0.3333, 0.4239], ["Si", 0.6667, 0.6667, 0.4239], ["Si", 0.8333, 0.0, 0.4239], ["Si", 0.6667, 0.1667, 0.4239], ["Si", 0.8333, 0.5, 0.4239], ["Si", 0.0, 0.8333, 0.4239], ["Si", 0.0, 0.3333, 0.4239], ["C", 1.0, 0.5, 0.4106], ["C", 0.1667, 0.8333, 0.4106], ["C", 0.0, 0.0, 0.4106], ["C", 0.1667, 0.3333, 0.4106], ["C", 0.3333, 0.6667, 0.4106], ["C", 0.3333, 0.1667, 0.4106], ["C", 0.5, 0.5, 0.4106], ["C", 0.6667, 0.8333, 0.4106], ["C", 0.5, 1.0, 0.4106], ["C", 0.6667, 0.3333, 0.4106], ["C", 0.8333, 0.6667, 0.4106], ["C", 0.8333, 0.1667, 0.4106], ["Si", 1.0, 0.5, 0.3702], ["Si", 0.1667, 0.8333, 0.3702], ["Si", 0.0, 0.0, 0.3702], ["Si", 0.1667, 0.3333, 0.3702], ["Si", 0.3333, 0.6667, 0.3702], ["Si", 0.3333, 0.1667, 0.3702], ["Si", 0.5, 0.5, 0.3702], ["Si", 0.6667, 0.8333, 0.3702], ["Si", 0.5, 1.0, 0.3702], ["Si", 0.6667, 0.3333, 0.3702], ["Si", 0.8333, 0.6667, 0.3702], ["Si", 0.8333, 0.1667, 0.3702], ["C", 0.1667, 0.6667, 0.3567], ["C", 0.3333, 0.0, 0.3567], ["C", 0.1667, 0.1667, 0.3567], ["C", 0.3333, 0.5, 0.3567], ["C", 0.5, 0.8333, 0.3567], ["C", 0.5, 0.3333, 0.3567], ["C", 0.6667, 0.6667, 0.3567], ["C", 0.8333, 0.0, 0.3567], ["C", 0.6667, 0.1667, 0.3567], ["C", 0.8333, 0.5, 0.3567], ["C", 0.0, 0.8333, 0.3567], ["C", 0.0, 0.3333, 0.3567], ["H", 0.1667, 0.6667, 0.3339], ["H", 0.3333, 0.0, 0.3339], ["H", 0.1667, 0.1667, 0.3339], ["H", 0.3333, 0.5, 0.3339], ["H", 0.5, 0.8333, 0.3339], ["H", 0.5, 0.3333, 0.3339], ["H", 0.6667, 0.6667, 0.3339], ["H", 0.8333, 0.0, 0.3339], ["H", 0.6667, 0.1667, 0.3339], ["H", 0.8333, 0.5, 0.3339], ["H", 0.0, 0.8333, 0.3339], ["H", 0.0, 0.3333, 0.3339], ["Si", 1.0, 0.4901, 0.9995], ["Si", 0.1601, 0.8381, 0.9982], ["Si", 0.0004, 0.9969, 0.0019], ["Si", 0.1598, 0.3286, 0.0007], ["Si", 0.3343, 0.6679, 0.0067], ["Si", 0.3333, 0.1701, 0.9983], ["Si", 0.5044, 0.5078, 0.9993], ["Si", 0.6748, 0.8301, 0.0004], ["Si", 0.4968, 0.0026, 0.9988], ["Si", 0.6695, 0.3356, 0.0002], ["Si", 0.8304, 0.6581, 0.0004], ["Si", 0.8227, 0.1499, 0.9985], ["C", 0.1651, 0.6681, 0.0112], ["C", 0.33, 0.9996, 0.0124], ["C", 0.1672, 0.1673, 0.0136], ["C", 0.3316, 0.4984, 0.0132], ["C", 0.5029, 0.8353, 0.0124], ["C", 0.5012, 0.3371, 0.0122], ["C", 0.6682, 0.6638, 0.0148], ["C", 0.8344, 0.9964, 0.0147], ["C", 0.6642, 0.1654, 0.0126], ["C", 0.8382, 0.4973, 0.014], ["C", 0.9951, 0.8272, 0.0142], ["C", 0.9923, 0.3234, 0.0135], ["Si", 0.1657, 0.6674, 0.0538], ["Si", 0.3324, 0.0003, 0.053], ["Si", 0.1667, 0.1668, 0.0536], ["Si", 0.3334, 0.4991, 0.0543], ["Si", 0.5009, 0.8343, 0.054], ["Si", 0.5004, 0.3343, 0.053], ["Si", 0.6678, 0.6662, 0.0541], ["Si", 0.8339, 0.9995, 0.0541], ["Si", 0.6663, 0.1669, 0.0532], ["Si", 0.8343, 0.4991, 0.0538], ["Si", 0.9987, 0.8319, 0.0539], ["Si", 0.9968, 0.33, 0.0535], ["C", 0.1667, 0.5, 0.0671], ["C", 0.3333, 0.8333, 0.0671], ["C", 0.1667, 1.0, 0.0671], ["C", 0.3333, 0.3333, 0.0671], ["C", 0.5, 0.6667, 0.0671], ["C", 0.5, 0.1667, 0.0671], ["C", 0.6667, 0.5, 0.0671], ["C", 0.8333, 0.8333, 0.0671], ["C", 0.6667, 1.0, 0.0671], ["C", 0.8333, 0.3333, 0.0671], ["C", 0.0, 0.6667, 0.0671], ["C", 0.0, 0.1667, 0.0671], ["Si", 0.1667, 0.5, 0.1075], ["Si", 0.3333, 0.8333, 0.1075], ["Si", 0.1667, 1.0, 0.1075], ["Si", 0.3333, 0.3333, 0.1075], ["Si", 0.5, 0.6667, 0.1075], ["Si", 0.5, 0.1667, 0.1075], ["Si", 0.6667, 0.5, 0.1075], ["Si", 0.8333, 0.8333, 0.1075], ["Si", 0.6667, 1.0, 0.1075], ["Si", 0.8333, 0.3333, 0.1075], ["Si", 0.0, 0.6667, 0.1075], ["Si", 0.0, 0.1667, 0.1075], ["C", 0.1667, 0.6667, 0.121], ["C", 0.3333, 0.0, 0.121], ["C", 0.1667, 0.1667, 0.121], ["C", 0.3333, 0.5, 0.121], ["C", 0.5, 0.8333, 0.121], ["C", 0.5, 0.3333, 0.121], ["C", 0.6667, 0.6667, 0.121], ["C", 0.8333, 0.0, 0.121], ["C", 0.6667, 0.1667, 0.121], ["C", 0.8333, 0.5, 0.121], ["C", 0.0, 0.8333, 0.121], ["C", 0.0, 0.3333, 0.121], ["Si", 0.1667, 0.6667, 0.1613], ["Si", 0.3333, 0.0, 0.1613], ["Si", 0.1667, 0.1667, 0.1613], ["Si", 0.3333, 0.5, 0.1613], ["Si", 0.5, 0.8333, 0.1613], ["Si", 0.5, 0.3333, 0.1613], ["Si", 0.6667, 0.6667, 0.1613], ["Si", 0.8333, 0.0, 0.1613], ["Si", 0.6667, 0.1667, 0.1613], ["Si", 0.8333, 0.5, 0.1613], ["Si", 0.0, 0.8333, 0.1613], ["Si", 0.0, 0.3333, 0.1613], ["C", 1.0, 0.5, 0.1747], ["C", 0.1667, 0.8333, 0.1747], ["C", 0.0, 0.0, 0.1747], ["C", 0.1667, 0.3333, 0.1747], ["C", 0.3333, 0.6667, 0.1747], ["C", 0.3333, 0.1667, 0.1747], ["C", 0.5, 0.5, 0.1747], ["C", 0.6667, 0.8333, 0.1747], ["C", 0.5, 1.0, 0.1747], ["C", 0.6667, 0.3333, 0.1747], ["C", 0.8333, 0.6667, 0.1747], ["C", 0.8333, 0.1667, 0.1747], ["Si", 1.0, 0.5, 0.2151], ["Si", 0.1667, 0.8333, 0.2151], ["Si", 0.0, 0.0, 0.2151], ["Si", 0.1667, 0.3333, 0.2151], ["Si", 0.3333, 0.6667, 0.2151], ["Si", 0.3333, 0.1667, 0.2151], ["Si", 0.5, 0.5, 0.2151], ["Si", 0.6667, 0.8333, 0.2151], ["Si", 0.5, 1.0, 0.2151], ["Si", 0.6667, 0.3333, 0.2151], ["Si", 0.8333, 0.6667, 0.2151], ["Si", 0.8333, 0.1667, 0.2151], ["C", 0.1667, 0.6667, 0.2286], ["C", 0.3333, 0.0, 0.2286], ["C", 0.1667, 0.1667, 0.2286], ["C", 0.3333, 0.5, 0.2286], ["C", 0.5, 0.8333, 0.2286], ["C", 0.5, 0.3333, 0.2286], ["C", 0.6667, 0.6667, 0.2286], ["C", 0.8333, 0.0, 0.2286], ["C", 0.6667, 0.1667, 0.2286], ["C", 0.8333, 0.5, 0.2286], ["C", 0.0, 0.8333, 0.2286], ["C", 0.0, 0.3333, 0.2286], ["H", 0.1667, 0.6667, 0.2514], ["H", 0.3333, 0.0, 0.2514], ["H", 0.1667, 0.1667, 0.2514], ["H", 0.3333, 0.5, 0.2514], ["H", 0.5, 0.8333, 0.2514], ["H", 0.5, 0.3333, 0.2514], ["H", 0.6667, 0.6667, 0.2514], ["H", 0.8333, 0.0, 0.2514], ["H", 0.6667, 0.1667, 0.2514], ["H", 0.8333, 0.5, 0.2514], ["H", 0.0, 0.8333, 0.2514], ["H", 0.0, 0.3333, 0.2514], ["O", 0.284, 0.7876, 0.6618], ["B", 0.5282, 0.1853, 0.6871], ["B", 0.1913, 0.4013, 0.9013], ["B", 0.7342, 0.2452, 0.7215], ["N", 0.1788, 0.4592, 0.6954], ["O", 0.051, 0.3164, 0.8794], ["O", 0.556, 0.1307, 0.9205], ["O", 0.5322, 0.1158, 0.8363], ["B", 0.2977, 0.6477, 0.8877], ["B", 0.2009, 0.2997, 0.6447], ["O", 0.8199, 0.6255, 0.6204], ["O", 0.743, 0.4859, 0.9225], ["N", 0.0336, 0.9158, 0.9211], ["O", 0.8428, 0.9822, 0.7776], ["B", 0.0592, 0.9142, 0.9512], ["B", 0.4536, 0.1109, 0.6332], ["N", 0.165, 0.6496, 0.8817], ["O", 0.6765, 0.8435, 0.6931], ["N", 0.3312, 0.1791, 0.963], ["B", 0.061, 0.7022, 0.8194], ["N", 0.6827, 0.6455, 0.8129], ["O", 0.6895, 0.3624, 0.9657], ["O", 0.6649, 0.1169, 0.7356], ["O", 0.7201, 0.5936, 0.7126], ["B", 0.2617, 0.2379, 0.7339], ["O", 0.3259, 0.9079, 0.7948], ["B", 0.7529, 0.4933, 0.9513], ["N", 0.9023, 0.437, 0.8919], ["O", 0.5175, 0.5509, 0.9652], ["B", 0.5639, 0.0169, 0.8241], ["O", 0.8054, 0.7452, 0.6722], ["N", 0.9322, 0.6831, 0.8314], ["B", 0.8155, 0.6971, 0.7312], ["O", 0.8244, 0.1728, 0.8771], ["B", 0.3373, 0.3419, 0.7854], ["O", 0.4901, 0.1702, 0.6593], ["B", 0.9181, 0.3208, 0.8822], ["N", 0.6854, 0.8216, 0.9647], ["O", 0.3108, 0.3386, 0.7124], ["O", 0.8165, 0.6251, 0.9655], ["O", 0.1524, 0.3444, 0.9663], ["B", 0.1257, 0.5421, 0.6997], ["O", 0.8734, 0.3251, 0.6614], ["O", 0.3219, 0.2811, 0.8618], ["O", 0.4887, 0.0094, 0.9645], ["O", 0.8763, 0.2808, 0.7801], ["B", 0.7002, 0.6191, 0.6848], ["B", 0.9338, 0.3721, 0.7576], ["O", 0.7066, 0.3065, 0.8078], ["O", 0.43, 0.9739, 0.7512], ["O", 0.864, 0.3536, 0.7319], ["B", 0.5863, 0.6865, 0.951], ["O", 0.8954, 1.0, 0.6699], ["O", 0.8549, 0.9981, 0.9271], ["O", 0.1765, 0.3425, 0.6196], ["O", 0.7591, 0.7486, 0.7511], ["B", 0.7628, 0.4929, 0.6327], ["B", 0.3281, 0.8483, 0.8208], ["B", 0.1292, 0.6196, 0.7715], ["O", 0.319, 0.6882, 0.6199], ["O", 0.1245, 0.1768, 0.6586], ["O", 0.6422, 0.881, 0.6211], ["N", 0.1918, 0.8903, 0.7017], ["B", 0.8096, 0.6627, 0.8223], ["B", 0.7779, 0.3605, 0.673], ["O", 0.0715, 0.4876, 0.7584], ["B", 0.5495, 0.0259, 0.9376], ["B", 0.7138, 0.9708, 0.7881], ["B", 0.5246, 0.8013, 0.9148], ["B", 0.354, 0.1934, 0.9362], ["B", 0.2599, 0.7623, 0.6331], ["O", 0.123, 0.4405, 0.9236], ["O", 0.3666, 0.1524, 0.6186], ["O", 0.1811, 0.8141, 0.6195], ["B", 0.5849, 0.9565, 0.6351], ["O", 0.0213, 0.4774, 0.9649], ["O", 0.6382, 0.3125, 0.8861], ["N", 0.6879, 0.0673, 0.8052], ["N", 0.1966, 0.7742, 0.8353], ["O", 0.464, 0.4768, 0.7814], ["O", 0.6852, 0.363, 0.6182], ["B", 0.5728, 0.558, 0.7978], ["O", 0.2295, 0.2959, 0.9075], ["O", 0.4919, 0.4943, 0.6228], ["O", 0.2944, 0.2911, 0.8123], ["N", 0.0954, 0.6525, 0.6992], ["O", 0.5646, 0.5374, 0.6727], ["N", 0.6048, 0.9357, 0.9289], ["B", 0.3159, 0.2669, 0.8908], ["B", 0.5868, 0.2513, 0.8252], ["B", 0.9052, 0.3324, 0.6328], ["O", 0.5164, 0.3265, 0.8292], ["O", 0.0127, 0.9884, 0.9678], ["O", 0.9822, 0.4657, 0.6192], ["B", 0.0283, 0.5839, 0.8966], ["O", 0.9612, 0.7467, 0.7309], ["O", 0.2078, 0.0953, 0.7271], ["B", 0.531, 0.9947, 0.7317], ["O", 0.1332, 0.8489, 0.9637], ["B", 0.9996, 0.0482, 0.6485], ["N", 0.3918, 0.2104, 0.9074], ["O", 0.8504, 0.2021, 0.619], ["B", 0.0611, 0.8217, 0.9031], ["O", 0.0575, 0.6409, 0.7929], ["O", 0.3015, 0.523, 0.8878], ["O", 0.2552, 0.7257, 0.7591], ["O", 0.613, 0.8359, 0.7761], ["O", 0.9802, 0.0563, 0.8845], ["O", 0.3226, 0.4062, 0.6619], ["N", 0.5044, 0.0169, 0.6207], ["B", 0.7599, 0.2205, 0.7977], ["B", 0.3778, 0.2965, 0.8355], ["B", 0.0972, 0.4175, 0.9515], ["N", 0.6786, 0.2719, 0.6955], ["B", 0.2083, 0.7867, 0.6847], ["O", 0.5416, 0.685, 0.9236], ["B", 0.4699, 0.4864, 0.6512], ["O", 0.1386, 0.8659, 0.8782], ["O", 0.4633, 0.8753, 0.8298], ["O", 0.5049, 0.8995, 0.7103], ["B", 0.7438, 0.8458, 0.7664], ["B", 0.7598, 0.4121, 0.9004], ["O", 0.7888, 0.1004, 0.9653], ["N", 0.9872, 0.987, 0.6225], ["B", 0.068, 0.7595, 0.7136], ["O", 0.4181, 0.7774, 0.895], ["B", 0.7947, 0.8656, 0.6768], ["B", 0.1733, 0.7702, 0.8658], ["B", 0.5952, 0.9061, 0.6887], ["B", 0.3365, 0.8656, 0.7683], ["B", 0.9485, 0.1607, 0.88], ["B", 0.2672, 0.4019, 0.6932], ["O", 0.4215, 0.1249, 0.7071], ["O", 0.2623, 0.2699, 0.7622], ["O", 0.7726, 0.478, 0.6617], ["O", 0.5937, 0.9716, 0.664], ["B", 0.9528, 0.9875, 0.9118], ["B", 0.738, 0.9635, 0.9465], ["B", 0.2735, 0.0389, 0.7107], ["B", 0.5282, 0.2141, 0.9034], ["O", 0.0001, 0.6792, 0.9111]]}, "definitions": "The barrier for holes is the channel's valence edge less the insulator's, and that for electrons is the insulator's conduction edge less the channel's. By our own rule, the glass's valence edge passes over one filled level for every 20 anions, which in oxides usually puts it 0.2 to 0.7 eV under the highest, and with nitrogen can put it further. Its conduction edge passes over up to as many empty levels that are spread over fewer than ten atoms.", "run_times": ["r²SCAN and HSE06 on the channel's crystal (8 atoms): 8 s on 16 vCPUs (Intel Xeon).", "melt, quench and vibrations of the glass with PET-MAD, 6 runs (137 atoms): 1,628 to 3,449 s each on 4 vCPUs (AMD EPYC, Intel Xeon).", "r²SCAN relaxation of the glass in the DFT code, 6 runs (137 atoms): 357 to 791 s each on 16 vCPUs (AMD EPYC, Intel Xeon).", "levels of the glass in the DFT code, once with HSE06 and twice with dielectric-dependent PBE0, 6 runs (137 atoms): 206 to 301 s each on 16 vCPUs (AMD EPYC).", "melt and quench of the insulator on the channel with PET-MAD, 10 runs (309 atoms): 656 to 1,966 s each on 16 vCPUs (AMD EPYC, Intel Xeon).", "r²SCAN relaxation of the stack in the DFT code, 10 runs (405 atoms): 210 to 506 s each on 16 vCPUs (Intel Xeon)."]}